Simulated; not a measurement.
{"formula": "NdNbO4", "space_group": "C2/c", "property": "surface energy and band edges", "of": {"face": "(0 1 0)", "termination": "2 O, with Nd at 0.89 Å beneath it as cut"}, "method": {"name": "r²SCAN on a slab, with HSE06 for the band edges that are marked so", "program": "our DFT code", "known_error": "In our tests on ten faces, ionisation energies were on average 0.4 eV off in HSE06 and 0.8 in r²SCAN, and up to 1.1 and 1.7 too low (MgO), and seven faces' affinities 0.3 and 0.4 eV off on average, and up to 0.9 and 1.2; the surface energy is untested."}, "notes": ["The cut breaks 14.1 Nd–O (2.47 Å) bonds per nm², for the two new faces together.", "The band edges leave out the 4f levels of Nd, which may really lie in the gap and set the ionisation energy or the affinity.", "The slab is bare and stoichiometric. A learned potential (PET-OMat) chose its cut and starting positions, from which r²SCAN relaxed it, with its middle held. A reconstruction may have been missed.", "The remaining notes are on the crystal's structure and ground state.", "Nd is calculated as trivalent, with its 4f electrons held in the core, so their moment and levels are left out. Its PAW file is pslibrary's, regenerated with an added f projector that was set by agreement with VASP.", "The gap in r²SCAN is usually too narrow, but the 4f levels that are left out, above all Pr's and Tb's, can really lie inside a wide gap, and make the real one narrower still."], "values": {"surface_energy_J_per_m2": 0.81, "ionisation_energy_eV": 7.31, "electron_affinity_eV": 3.08, "ionisation_energy_hse06_eV": 8.05, "electron_affinity_hse06_eV": 2.76, "gap_at_face_eV": 4.23, "tensile_surface_stress_averaged_over_directions_N_per_m": 1.2, "outer_atoms_move_out_from_slab_middle_A": {"O": -0.05}}, "structure": {"cell": {"a": 7.303, "b": 11.363, "c": 5.197, "beta": 131.76}, "sites": [["Nd", "4e", 0, 0.1284, 0.25], ["Nb", "4e", 0, 0.608, 0.25], ["O", "8f", 0.1527, 0.2928, 0.6598], ["O", "8f", 0.2421, 0.4665, 0.1852]], "relaxed_in": "r²SCAN", "starting_structure": "a measured one from the Crystallography Open Database", "slab": {"atoms": 36, "thickness_A": 17.0, "surface_cell": {"a": 5.2, "b": 5.46, "gamma": 93.5}}}, "ground_state": {"method": "r²SCAN", "program": "our DFT code", "energy_above_hull_meV_per_atom": 0, "magnetic_order_without_4f_moments": "none"}, "run_times": {"this_property": ["The learned potential PET-OMat, first guess at the structure, which DFT may not use (12 atoms): 9 s on 4 vCPUs (Intel Xeon).", "The learned potential PET-OMat, screening and relaxations of candidate slabs, 3 runs (at most 128 atoms): from 75 s (1 face) to 13 min (14 faces) on 16 vCPUs, summing to 16 min.", "Our DFT code, r²SCAN relaxation in a fixed cell, 6 runs (cell with vacuum): from 11 s (24 atoms, 12 k-points, 6 steps) to 29 s (60 atoms, 12 k-points, 7 steps) on 16 vCPUs (AMD EPYC), summing to 2.1 min.", "Our DFT code, r²SCAN single point, 7 runs: from 8 s (12 atoms, 60 k-points) to 25 s (36 atoms, 6 k-points, cell with vacuum) on 4 vCPUs (AMD EPYC), summing to 1.9 min.", "Our DFT code, r²SCAN single point, 5 runs (cell with vacuum): from 10 s (36 atoms, 12 k-points) to 24 s (60 atoms, 12 k-points) on 16 vCPUs (AMD EPYC), summing to 80 s.", "Our DFT code, r²SCAN single point with band energies, 3 runs (cell with vacuum): from 25 s (36 atoms, 16 k-points, bands at 38 k-points) to 44 s (60 atoms, 12 k-points, bands at 29 k-points) on 16 vCPUs (AMD EPYC), summing to 1.8 min.", "Our DFT code, r²SCAN single point with band energies, 2 runs (12 atoms, bands at 1 k-point): 5 s (32 k-points) and 6 s (45 k-points) on 4 vCPUs (Intel Xeon).", "Our DFT code, HSE06 single point with band energies (12 atoms, 32 k-points, bands at 3 k-points): 41 s on 16 vCPUs (AMD EPYC).", "Our DFT code, HSE06 single point, 3 runs (cell with vacuum): from 3.4 min (24 atoms, 9 k-points) to 5.0 min (36 atoms, 6 k-points) on 16 vCPUs (AMD EPYC), summing to 13 min.", "Together these used 9.5 vCPU-hours.", "These runs were for 3 cuts of its faces together."]}}